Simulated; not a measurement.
{"material": "amorphous SiO₂/largely crystalline HfO₂ with an oxide layer of In, at 3.6×10¹⁴ cations/cm²", "family": "thinner and thicker dipole layers between amorphous silica and largely crystalline hafnia", "design": {"dopant": "In", "codopant": null, "share": 50, "cations": 4}, "added_cations_1e14_per_cm2": {"In": 3.63}, "method": "Learned potentials made this structure. NEP89 quenched the two films, and PET-MAD relaxed them, and then, with every mass set to 25 u, melted the middle of the stack at 5000 K, held it at 3200 K for 4.5 ps, cooled it to 1400 K in 9 ps and then to 100 K, and relaxed it. r²SCAN at 500 eV (PAW, Γ point, dipole correction) then relaxed it for up to 12 steps, towards 0.12 eV/Å. Atoms tagged 0 stayed where the potentials put them, and those tagged 2 moved as one body. The undoped stacks' and crystalline oxides' values were calculated beforehand in the DFT code, with the same PAW files. A threshold shift is the vacuum step of a blank, which is the same stack with a layer of HfO₂, less this stack's. The blank's layer has as many cations as this one. What HSE06 adds to the blank is taken from a blank with eight. No cell was tested for whether bonds still join the silica to the hafnia.", "check_against_measurements": "At this dose the method failed its check. With La, Al and Y, mean shifts from the blank were 0.165 V off, where predicting no shift gives 0.166, though the three came out in the measured order. From the stack with no layer, which wasn't the check's zero, they were 0.05 V off. The measured values were interpolated or scaled from other doses, and the other elements and quantities are unchecked at this one. No measured shift was compared for In.", "limits": "There is no silicon channel, gate metal or fixed charge, and the layer was put at the interface by hand. The potentials have no explicit long-range electrostatics. PET-MAD's energies favour large dipoles more than r²SCAN's do, so it probably exaggerates differences between layers. The slab's free faces can set its gap. The melt's height is fixed by an assumed volume for each oxide, which the added thickness mostly repeats.", "note": "This is one small glass. Its step scatters from glass to glass by 0.6 to 1.2 V, depending on the layer, so only the mean of many is a prediction. A state's shares are as the DFT code divides it among the atoms, and another division would give other shares.", "zero_of_the_shifts": "The blank only adds HfO₂ to HfO₂, which should shift nothing, yet its vacuum step lies 0.21 ± 0.05 V from that of the stack with no layer, for an unknown cause. So the zero of these shifts is unsure by about that much, and those from the blank were mostly more negative than the measured ones. This layer's mean shift is negative from the blank and positive from the stack with no layer, so the calculation doesn't show which way it moves a threshold.", "threshold_shift_of_all_cells_V": {"mean": -0.152, "standard_error": 0.062, "cells": 127, "mean_from_the_stack_with_no_layer": 0.06}, "r2SCAN": {"vacuum_step_hafnia_less_silica_eV": -1.489, "slab_gap_eV": 3.94, "highest_filled_state_shares": {"O": 0.94, "Si": 0.01, "Hf": 0.04, "In": 0.01}, "lowest_empty_state_shares": {"O": 0.56, "Si": 0.07, "Hf": 0.04, "In": 0.32}, "threshold_shift_V": 0.113, "largest_force_left_eV_per_angstrom": 0.116, "dopants": {"In": {"effective_coordination_number": 4.92, "oxygen_bond_angstrom": 2.134, "share_of_its_oxygens_on_Si": 0.61, "share_of_its_oxygens_on_Hf": 0.56}}, "Si_O_Si_bridges": 40, "oxygens_on_one_Si": 16, "O_O_bonds": 0}, "structure_from_the_learned_potentials": {"cell_angstrom": [10.5, 10.5, 28.0], "elements": "O O O O Si O O Si O O O Si O O Si O O Si O O O O O O O O O O Si O Si O Si O O Si O Si O O O O Si O Si O O Si O O Si Si Si O O Si O O O O O Si Si O Si Si O Si Si Si O O O O O O O O O O Hf Hf Hf Hf Hf O Hf O O Hf Hf O O O O O O O O Hf O O O Hf Hf O Hf O O Hf Hf O Hf O O Hf O O O O O O Hf O O Hf Hf Hf O O Hf Hf Hf O Hf O O O O O O O O O O O In In O O In O O In", "tags": "0100001010110000100011001011011001110111011010101010100011111110001101102121212122212111221212222211221212211112222121111221121121112222111112211111111111", "positions_angstrom": [[1.927, 1.31, 7.795], [5.887, 6.837, 11.85], [3.949, 4.829, 6.024], [0.362, 1.265, 5.674], [1.901, 1.433, 6.162], [4.692, 8.739, 5.54], [0.08, 6.785, 13.407], [2.369, 4.428, 6.154], [8.828, 2.981, 11.049], [0.579, 6.617, 7.598], [1.574, 9.099, 11.864], [9.672, 5.546, 13.012], [9.398, 4.539, 7.375], [5.057, 4.369, 8.225], [8.849, 8.543, 6.22], [2.846, 0.21, 5.648], [10.049, 0.404, 11.69], [0.757, 1.27, 8.912], [10.086, 7.746, 5.498], [2.122, 8.178, 6.019], [6.357, 0.068, 14.687], [8.362, 5.959, 12.138], [7.41, 8.107, 5.587], [7.438, 3.297, 8.6], [5.641, 3.28, 10.691], [5.612, 6.641, 6.834], [4.612, 8.019, 9.859], [1.251, 0.026, 9.753], [5.364, 5.053, 6.794], [4.032, 3.789, 12.842], [5.087, 2.795, 12.158], [6.166, 9.104, 7.658], [8.04, 3.655, 7.123], [1.665, 2.684, 13.29], [10.373, 5.034, 9.667], [8.685, 8.692, 9.332], [9.86, 1.13, 8.107], [9.576, 7.896, 16.804], [4.383, 1.366, 11.831], [0.632, 2.591, 9.885], [2.357, 2.89, 5.6], [8.023, 10.152, 9.301], [7.255, 6.481, 11.068], [6.804, 4.389, 6.313], [2.838, 3.527, 13.958], [1.598, 4.3, 7.61], [4.786, 9.284, 12.097], [5.981, 8.136, 6.35], [6.808, 0.412, 11.979], [1.528, 5.65, 5.399], [5.256, 0.103, 11.353], [9.491, 1.085, 6.52], [6.207, 4.065, 9.388], [8.904, 10.156, 6.068], [3.611, 9.394, 7.846], [0.962, 7.053, 6.08], [6.261, 2.499, 13.263], [10.066, 8.658, 10.183], [7.708, 7.74, 10.195], [8.789, 9.231, 16.334], [6.918, 5.382, 9.94], [6.968, 1.051, 13.595], [4.577, 7.768, 11.529], [8.875, 8.168, 7.794], [4.966, 9.235, 8.737], [0.256, 5.11, 8.113], [3.422, 7.156, 12.505], [10.204, 3.724, 10.61], [3.306, 9.262, 6.246], [0.469, 9.782, 10.956], [5.279, 0.001, 9.737], [8.444, 2.309, 6.3], [2.598, 6.581, 22.539], [2.617, 0.088, 18.945], [2.594, 1.332, 22.542], [5.611, 7.692, 14.859], [6.096, 9.021, 22.597], [3.339, 2.849, 15.358], [4.343, 1.371, 20.587], [0.68, 7.804, 16.777], [9.597, 5.21, 21.067], [4.347, 2.624, 22.172], [0.848, 7.873, 22.169], [9.638, 4.198, 16.426], [7.845, 7.874, 22.169], [0.99, 0.164, 16.907], [0.903, 6.471, 18.475], [8.55, 1.292, 13.869], [7.846, 1.374, 20.587], [0.847, 2.623, 22.17], [0.862, 1.4, 18.457], [2.597, 9.022, 22.601], [4.214, 0.052, 16.741], [0.848, 4.095, 20.781], [0.842, 1.372, 20.585], [2.597, 3.773, 22.599], [9.595, 6.578, 22.539], [7.844, 6.623, 20.584], [6.114, 10.458, 18.976], [2.514, 9.201, 17.066], [6.095, 6.58, 22.539], [9.597, 3.769, 22.592], [2.398, 7.838, 18.603], [2.599, 10.46, 21.072], [7.835, 6.279, 18.326], [6.096, 1.331, 22.542], [6.096, 5.21, 21.068], [4.371, 8.201, 17.264], [9.628, 5.453, 18.992], [5.764, 9.119, 16.077], [4.36, 1.224, 18.375], [7.846, 9.347, 20.781], [6.096, 10.46, 21.072], [9.597, 9.018, 22.593], [6.097, 3.772, 22.596], [7.73, 2.49, 18.488], [4.344, 6.621, 20.582], [9.682, 0.123, 19.031], [2.653, 2.527, 18.049], [9.894, 2.769, 18.115], [6.898, 8.108, 17.62], [4.346, 4.094, 20.782], [4.346, 7.872, 22.169], [7.86, 4.254, 17.431], [2.536, 5.038, 14.594], [7.847, 2.624, 22.17], [7.964, 9.744, 18.358], [2.775, 4.134, 16.762], [4.346, 9.345, 20.783], [2.602, 5.322, 18.887], [1.346, 8.299, 13.626], [4.228, 6.634, 18.433], [9.598, 10.46, 21.07], [0.85, 9.346, 20.783], [2.597, 5.209, 21.069], [7.846, 4.096, 20.78], [2.713, 8.316, 15.156], [10.222, 2.475, 15.561], [5.776, 2.626, 18.397], [7.9, 0.967, 17.255], [9.362, 4.574, 14.301], [9.597, 1.328, 22.542], [0.846, 6.621, 20.585], [4.132, 5.564, 16.718], [6.018, 5.694, 18.955], [0.04, 4.424, 12.073], [9.768, 0.425, 15.569], [3.931, 6.616, 14.563], [0.92, 4.986, 16.939], [9.296, 7.946, 18.466], [8.404, 1.042, 10.64], [8.937, 6.431, 16.468], [0.252, 9.647, 14.329], [10.147, 2.621, 13.431]]}, "structure_after_r2SCAN": {"cell_angstrom": [10.5, 10.5, 28.0], "elements": "O O O O Si O O Si O O O Si O O Si O O Si O O O O O O O O O O Si O Si O Si O O Si O Si O O O O Si O Si O O Si O O Si Si Si O O Si O O O O O Si Si O Si Si O Si Si Si O O O O O O O O O O Hf Hf Hf Hf Hf O Hf O O Hf Hf O O O O O O O O Hf O O O Hf Hf O Hf O O Hf Hf O Hf O O Hf O O O O O O Hf O O Hf Hf Hf O O Hf Hf Hf O Hf O O O O O O O O O O O In In O O In O O In", "tags": "0100001010110000100011001011011001110111011010101010100011111110001101102121212122212111221212222211221212211112222121111221121121112222111112211111111111", "positions_angstrom": [[1.927, 1.31, 7.795], [5.874, 6.809, 11.811], [3.949, 4.829, 6.024], [0.362, 1.265, 5.674], [1.901, 1.433, 6.162], [4.692, 8.739, 5.54], [-0.025, 6.656, 13.409], [2.369, 4.428, 6.154], [8.872, 2.969, 11.037], [0.579, 6.617, 7.598], [1.564, 9.057, 11.783], [9.631, 5.398, 12.938], [9.398, 4.539, 7.375], [5.057, 4.369, 8.225], [8.849, 8.543, 6.22], [2.846, 0.21, 5.648], [10.04, 0.484, 11.632], [0.757, 1.27, 8.912], [10.086, 7.746, 5.498], [2.122, 8.178, 6.019], [6.289, -0.064, 14.511], [8.341, 5.863, 12.056], [7.41, 8.107, 5.587], [7.438, 3.297, 8.6], [5.71, 3.172, 10.629], [5.612, 6.641, 6.834], [4.634, 7.981, 9.79], [1.245, 0.027, 9.745], [5.364, 5.053, 6.794], [4.047, 3.792, 12.659], [5.1, 2.74, 12.079], [6.166, 9.104, 7.658], [8.04, 3.655, 7.123], [1.706, 2.52, 12.928], [10.355, 5.056, 9.652], [8.64, 8.704, 9.317], [9.86, 1.13, 8.107], [9.529, 7.623, 16.411], [4.35, 1.324, 11.808], [0.654, 2.612, 9.839], [2.357, 2.89, 5.6], [7.967, 10.158, 9.251], [7.239, 6.458, 11.03], [6.804, 4.389, 6.313], [2.8, 3.393, 13.676], [1.598, 4.3, 7.61], [4.732, 9.222, 12.032], [5.981, 8.136, 6.35], [6.767, 0.37, 11.884], [1.528, 5.65, 5.399], [5.205, 0.057, 11.321], [9.491, 1.085, 6.52], [6.201, 4.048, 9.366], [8.904, 10.156, 6.068], [3.611, 9.394, 7.846], [0.962, 7.053, 6.08], [6.235, 2.441, 13.215], [10.0, 8.719, 10.195], [7.685, 7.734, 10.177], [8.697, 8.943, 15.98], [6.872, 5.387, 9.89], [6.918, 0.973, 13.496], [4.558, 7.709, 11.439], [8.875, 8.168, 7.794], [4.966, 9.235, 8.737], [0.256, 5.11, 8.113], [3.354, 7.038, 12.296], [10.236, 3.735, 10.571], [3.306, 9.262, 6.246], [0.452, 9.802, 10.944], [5.233, 0.009, 9.709], [8.444, 2.309, 6.3], [2.58, 6.323, 22.167], [2.596, -0.157, 18.597], [2.576, 1.074, 22.17], [5.569, 7.497, 14.601], [6.077, 8.763, 22.225], [3.332, 2.678, 15.047], [4.324, 1.114, 20.215], [0.634, 7.553, 16.38], [9.578, 4.952, 20.695], [4.328, 2.367, 21.799], [0.829, 7.616, 21.797], [9.619, 3.945, 16.154], [7.826, 7.616, 21.797], [0.938, -0.081, 16.611], [0.85, 6.251, 18.101], [8.489, 1.188, 13.753], [7.827, 1.116, 20.214], [0.828, 2.366, 21.798], [0.843, 1.186, 18.108], [2.578, 8.764, 22.229], [4.156, -0.148, 16.397], [0.829, 3.837, 20.409], [0.824, 1.115, 20.213], [2.578, 3.515, 22.227], [9.576, 6.32, 22.167], [7.825, 6.366, 20.212], [6.12, 10.228, 18.591], [2.483, 9.0, 16.777], [6.076, 6.323, 22.167], [9.578, 3.512, 22.22], [2.352, 7.582, 18.254], [2.58, 10.202, 20.7], [7.791, 5.991, 17.966], [6.077, 1.074, 22.17], [6.077, 4.952, 20.696], [4.362, 8.047, 17.04], [9.606, 5.175, 18.621], [5.724, 8.912, 15.808], [4.322, 1.007, 18.012], [7.827, 9.089, 20.409], [6.078, 10.203, 20.7], [9.578, 8.76, 22.22], [6.078, 3.514, 22.224], [7.686, 2.216, 18.151], [4.325, 6.364, 20.21], [9.666, -0.151, 18.673], [2.618, 2.291, 17.712], [9.834, 2.509, 17.83], [6.865, 7.814, 17.346], [4.327, 3.837, 20.41], [4.327, 7.614, 21.797], [7.812, 3.975, 17.113], [2.418, 4.863, 14.342], [7.828, 2.367, 21.798], [7.963, 9.458, 18.013], [2.742, 3.939, 16.455], [4.328, 9.087, 20.41], [2.593, 5.084, 18.525], [1.293, 8.142, 13.481], [4.213, 6.408, 18.088], [9.579, 10.202, 20.698], [0.831, 9.088, 20.411], [2.578, 4.952, 20.697], [7.827, 3.839, 20.408], [2.736, 8.133, 14.908], [10.355, 2.26, 15.298], [5.74, 2.386, 18.002], [7.93, 0.703, 16.889], [9.28, 4.309, 14.103], [9.578, 1.07, 22.17], [0.827, 6.363, 20.213], [4.101, 5.388, 16.356], [5.978, 5.41, 18.599], [0.118, 4.408, 12.005], [9.661, 0.245, 15.363], [3.9, 6.391, 14.289], [0.894, 4.758, 16.622], [9.305, 7.662, 18.089], [8.343, 1.079, 10.546], [8.887, 6.155, 16.116], [0.193, 9.514, 14.108], [10.2, 2.351, 13.16]]}, "run_times": ["melt and quench of 2 cells with the learned potential PET-MAD, 64 runs (154 atoms): 1,990 to 5,156 s each on 4 vCPUs (AMD EPYC, Intel Xeon).", "r²SCAN relaxation, 127 runs (154 atoms): 94 to 569 s each on 16 vCPUs (AMD EPYC, Intel Xeon).", "HSE06 single point, 4 runs (154 atoms): 332 to 412 s each on 16 vCPUs (AMD EPYC)."]}